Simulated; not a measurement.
{"formula": "BaCaMg", "space_group": "I4mm", "property": "relaxed structure and formation energy", "method": {"name": "r²SCAN", "program": "dft", "known_error": "On alloys and other crystals with few anions or none in our tests, it missed measured formation enthalpies by 0.05 eV per atom and volumes by 1.5% on average. Its competing phases and elements may have used any of our builds. Put on one zero, their energies agreed within 0.13 meV per atom in nine of ten, but about one magnetic run in fifty ended in another state."}, "notes": ["A learned potential took the relaxation's first steps, and DFT finished it. No distortion of lower symmetry was looked for, except any that an order of spins or orbitals brings, so the crystal may be unstable against one.", "The hull is built from a list of measured and predicted phases of these elements, in the same method. Most of those were relaxed by a learned potential and then loosely by DFT, which in a few left the potential's cell as it was.", "The states at the Fermi level are averaged over about 0.1 eV.", "The formation energy is relative to bcc Ba, fcc Ca and hcp Mg.", "Our list of phases has no other structure of this formula, so none was compared."], "caution": "Some of these results are doubtful; see the notes after them.", "structure": {"cell": {"a": 4.201, "c": 14.439}, "sites": [["Ba", "2a", 0, 0, 0], ["Ca", "2a", 0, 0, 0.281], ["Mg", "2a", 0, 0, 0.6615]], "relaxed_in": "r²SCAN", "before_relaxation": {"source": "a calculated one from the Alexandria database", "space_group": "I4mm", "cell": {"a": 4.226, "c": 13.979}, "sites": [["Ba", "2a", 0, 0, 0], ["Ca", "2a", 0, 0, 0.2859], ["Mg", "2a", 0, 0, 0.6652]]}}, "values": {"formation_energy_eV_per_atom": -0.026, "energy_above_hull_meV_per_atom": 40, "cohesive_energy_eV_per_atom": 1.97, "band_gap_eV": 0.0, "states_at_fermi_level_per_eV_per_atom": 0.83, "unenhanced_sommerfeld_coefficient_mJ_per_K2_per_mol_of_atoms": 1.96, "density_g_per_cm3": 2.63, "volume_Å3_per_atom": 42.47, "magnetic_order": "ferromagnetic", "kind_of_order_is_decided_in_this_method": false, "net_moment_μB_per_formula_unit": 0.12, "dimensions_of_bonding": 3, "is_polar": true, "nearest_neighbours_Å": {"Ca–Mg": 3.44, "Ba–Mg": 3.78}, "neighbours": {"Ba": "4 Mg at 3.78 Å, 5 Ca (1 at 4.06 and 4 at 4.34 Å) and 4 Ba at 4.20 Å", "Ca": "4 Mg at 3.44 Å, 5 Ba (1 at 4.06 and 4 at 4.34 Å) and 4 Ca at 4.20 Å", "Mg": "4 Ca at 3.44 Å and 4 Ba at 3.78 Å"}, "lowest_mixture_of_other_formulas": [{"formula": "CaMg2", "space_group": "P6_3/mmc", "share_of_atoms": 0.5, "formation_energy_eV_per_atom": -0.131, "structure_is_from": "the Materials Project"}, {"formula": "Ba", "share_of_atoms": 0.333}, {"formula": "Ca", "share_of_atoms": 0.167}], "energy_above_that_mixture_meV_per_atom": 40}, "notes_on_the_results": {"notes": ["The relaxed crystal is itself among the listed phases, one from Alexandria.", "The magnetic order is undecided, since the lowest states are too close to rank with confidence. DFT often gives a metal weak moments that the real one lacks, so this one's may not be real."]}, "run_times": {"relaxation_and_ground_state": ["The learned potential PET-MAD, first guess at the structure, which DFT may not use (3 atoms): 22 s on 4 vCPUs (AMD EPYC).", "r²SCAN single point, 7 runs: from 2 s (3 atoms, 243 k-points, light settings) to 61 s (6 atoms, 144 k-points, spin-polarised, light settings) on 4 vCPUs, summing to 2.0 min.", "r²SCAN single point (6 atoms, 144 k-points, spin-polarised, light settings): 6 s on 16 vCPUs (AMD EPYC).", "r²SCAN relaxation, 4 runs (3 atoms): from 25 s (400 k-points, spin-polarised, 5 steps) to 2.8 min (1,728 k-points, spin-polarised, 5 steps) on 4 vCPUs, summing to 4.7 min.", "r²SCAN single point with band energies (3 atoms, 1,728 k-points, bands at 172 k-points, spin-polarised): 48 s on 4 vCPUs (AMD EPYC 9R45).", "Together these used 33 vCPU-minutes."]}}